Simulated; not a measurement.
{"formula": "V2O5", "space_group": "Pbam", "property": "elastic stiffness", "method": {"name": "r²SCAN, from the stresses under strains of about 1% with the atoms relaxed, at 0 K", "program": "dft", "known_error": "In our tests of r²SCAN on semiconductors and insulators without moments, the bulk modulus was typically 6% from the measured one (167 crystals), and the shear modulus 4%, mostly too high (57)."}, "notes": ["The constants are the independent ones, in Voigt's notation, with x along a and y in the plane of a and b.", "The first three moduli are a polycrystal's, as Hill's means of Reuss's and Voigt's bounds, and they give the sound speeds and the Debye temperature. The hydrostatic bulk modulus is a single crystal's, in the limit of zero pressure. The minimum conductivity is Cahill's estimate of what vibrations alone would carry in the same solid fully disordered, at high temperature, and isn't the crystal's.", "An elastically stable crystal can still have unstable vibrations.", "The remaining notes are on the crystal's structure and ground state.", "The gap in r²SCAN is typically 20 to 30% too narrow, by our tests."], "caution": "Some of these results are doubtful; see the notes after them.", "values": {"bulk_modulus_GPa": 36.4, "shear_modulus_GPa": 26.9, "young_modulus_GPa": 64.7, "poisson_ratio": 0.2, "elastically_stable": true, "elastic_constants_GPa": {"C11": 31.4, "C12": 37.4, "C13": 2.8, "C22": 111, "C23": 8.4, "C33": 174, "C44": 40.7, "C55": 8.7, "C66": 42.7}, "density_g_per_cm3": 3.16, "hydrostatic_bulk_modulus_GPa": 26.8, "bulk_modulus_bounds_GPa": [26.8, 46.0], "shear_modulus_bounds_GPa": [17.5, 36.3], "universal_anisotropy_index": 6.1, "bulk_over_shear_modulus": 1.35, "young_moduli_along_x_y_z_GPa": [18.8, 66.3, 173], "linear_compressibilities_along_x_y_z_per_TPa": [35.3, -3.28, 5.33], "longitudinal_sound_speed_km_per_s": 4.78, "transverse_sound_speed_km_per_s": 2.92, "mean_sound_speed_km_per_s": 3.22, "debye_temperature_K": 401, "minimum_lattice_thermal_conductivity_W_per_m_K": 1.0}, "measured": ["Measured on V2O5 (Pmmn): bulk modulus 50 GPa.", "Measured on V2O5 (α, Pmmn): density 3.4 g/cm³.", "Measured on V2O5 (shcherbinaite, Pmmn): density 3.36 g/cm³ (synthetic).", "Measured on V2O5 (rhombic, Pmmn): density 3.357 g/cm³ (291 K)."], "structure": {"cell": {"a": 4.875, "b": 12.166, "c": 3.222}, "sites": [["V", "4g", 0.1268, 0.1363, 0], ["O", "2a", 0, 0, 0], ["O", "4g", -0.1519, 0.2079, 0], ["O", "4h", 0.2152, 0.6283, 0.5]], "relaxed_in": "r²SCAN", "starting_structure": "a calculated one from the Materials Project"}, "ground_state": {"method": "r²SCAN", "program": "dft", "energy_above_hull_meV_per_atom": 62, "magnetic_order": "none"}, "notes_on_the_results": {"notes": ["The crystal is so anisotropic that its polycrystal's moduli are only a rough guide.", "The remaining notes are on the crystal's structure and ground state.", "The crystal's relaxation moved far from the starting structure.", "The crystal lies 62 meV per atom above another structure of this formula, one from our own calculations in space group P4/n.", "Another structure of this formula, a measured one (COD 2020756) in space group Pmmn, lies 50 meV per atom below the crystal."]}, "run_times": {"this_property": ["r²SCAN relaxation in a fixed cell for the elastic constants, 7 runs (14 atoms, 100 k-points): from 7 s (4 steps) to 12 s (5 steps) on 16 vCPUs (AMD EPYC), summing to 72 s."]}}